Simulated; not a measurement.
{"film": "amorphous InGaZnO₄ (cooled at 3 K/ps)", "defect": "an oxygen vacancy", "method": "Plane-wave PAW DFT in VASP 6.6.1, with the potentials In_d, Ga_d_GW, Zn, O and H, at 450 eV, in a periodic amorphous cell of about 72 metal atoms, made self-consistent at the one k-point (¼, ¼, ¼). Each run begins with a rough one in PBEsol, which in a charged cell gives a BRMIX warning, as it starts from neutral atoms. Every run is a single point at a structure that r²SCAN relaxed in our DFT code, in a cell that a learned potential had quenched. A defect's structure is a minimum from a search about one site. It needn't be the lowest there, nor its charge the stable one. The cell has one defect for about 100 O, and a uniform background cancels any charge. Its O are matched to the perfect film's by the least movement, which also names any vacant site, and a distance from the defect is from the nearest of that site and its H. r²SCAN and LAK are meta-GGAs, and HSE06 is a screened hybrid. A shift is a core electron's binding energy, as XPS sees it, less its element's mean in the perfect cell. An initial-state shift has no hole, and is that of the depth of r²SCAN's 1s level, for the metals too. A shift with the hole comes from the cost in total energy of taking an electron from one atom's O 1s, In 3d, Ga 2p or Zn 2p shell and out of the cell, while the valence electrons relax, without spin, and the atoms and the other core electrons are held. That cost less the 1s level's depth is set against its mean over eight O, or two atoms of that metal, drawn at random from the perfect cell, and the difference is added to the initial-state shift. A defect's cell is aligned with the perfect one on the levels of the half of the atoms that lie furthest from the defect. The atoms described are any hydroxyl's O, the nearest metal to any H on metal and, where electrons are trapped, the nearby metal or pair of metals whose spheres gain most s electrons in r²SCAN. Beside an H, those must also match the metals that hold the electrons in our DFT code. If that leaves no O or no metal, the most changed one is added, which is that within 4 Å whose 1s level the defect moves most, up or down. In, Ga and Zn count as bonded to O within 2.65, 2.35 and 2.5 Å, and to H within 2.45, 2.2 and 2.25, and H to O within 1.3.", "film's_making": "The film is modelled by 8 cubic, periodic and stoichiometric cells of 168 atoms, with no surface and no hydrogen of their own. A learned potential cooled each from a melt, at 3 K/ps from 1,900 to 700 K, at no pressure. r²SCAN relaxed the cells to zero pressure, though a cube keeps a shear stress of about 1 GPa, and aged them: it put a vacancy (neutral, and +2) or a proton at each O, or a hydride beside each metal atom, relaxed, undid that and relaxed again, and kept any form that was over 0.04 eV lower with no O–O or metal–metal bond. A wider search can still find lower ones. A sputtered or ALD film isn't made so, and its structure may differ.", "known_errors": "An initial-state shift can have the wrong sign beside a defect: in our first 450 or so defects, r²SCAN's hole added 0.4 to 1.0 eV at a hydroxyl, and took 0.3 to 1.0 eV from a metal with trapped electrons, 0.2 ± 0.1 from a hydride's metal and 0.1 ± 0.2 from an O beside a vacancy. Beside a charged defect that was alone, with no free carriers, the shifts would be roughly 0.2 eV higher for each positive charge and lower for each negative one, which can be 100% of them, and that isn't added. The few drawn atoms leave the zero of the shifts with a hole unsure by about 0.04 eV, or 8% of a shift of 0.5 eV. In five defects' cells, a cutoff of 600 eV or four k-points moved r²SCAN's shifts by at most 0.01 eV, or 2% of their mean size. Between gases, such shifts were within about 5% of those of PySCF with all electrons, though each metal had only two or three gases. No larger cell was tried, and no second code has repeated a film.", "lab_check": "Against hydroxyls' measured O 1s shifts in eight crystalline hydroxides and oxyhydroxides, r²SCAN's were 14% (0.16 eV) off on average, mostly too small, which passes our bar of 25%. LAK's and HSE06's were 12% off. In amorphous InGaZnO₄, ZnGa₂O₄ and ZnAl₂O₄, seven separations of O 1s from a metal's line, less the same in that metal's own oxide, were 92% (0.23 eV) off in r²SCAN, which misses that bar, though the sources themselves scatter by 0.1 to 0.3 eV. The shifts of metal–metal bonds in GaSe and InSe had the right sign and were 33% too small, but are too few for a test. No shift at a vacancy or a hydride was checked.", "series": "XPS shifts: oxygen vacancies in amorphous InGaZnO₄ (cooled at 3 K/ps)", "cell": {"name": "cell 2, site 106", "atoms_with_no_defect": "In24 Ga24 Zn24 O96", "side_Å": 12.95, "film's_density_g/cm³": 5.88}, "charge": "+2", "metals_about_the_vacant_site_in_the_perfect_film": "Ga2Zn", "atoms_within_4_Å_of_the_defect_or_described_below,_by_their_numbers_in_this_cell,_xyz_in_Å": "the vacant site: 0.00 0.00 0.00; O 164: 0.08 -0.22 1.70; Ga 39: 0.14 1.50 1.08; Zn 68: -1.01 -1.41 0.70; O 143: -0.83 -1.13 -1.27; Ga 29: -0.86 0.59 -1.70; O 81: 0.23 1.92 -0.69; O 138: -2.33 1.39 -0.97; O 100: -1.44 2.11 1.85; Zn 65: 0.12 -2.82 -1.54; O 117: 1.78 1.92 1.91; Zn 69: 1.62 -0.10 2.88; O 119: -0.79 -3.34 0.34; O 154: -2.78 -1.27 1.65; O 126: 1.96 -2.25 -1.92; O 129: -0.75 1.67 -3.19; Zn 63: 1.34 3.13 -1.63; O 88: 2.31 0.50 -3.08; In 22: -2.68 0.61 2.80; O 152: 1.64 -2.92 2.14", "about_this_form": ["A wider search in r²SCAN has since found a lower form at this site and charge.", "The perfect film here is a lower form of the cell, to which the search for this defect led, though the drawn atoms are the first form's."], "atoms": [{"line": "O 1s of atom 81", "is": "the most changed O within 4 Å", "neighbours_(and_how_many_O_each_metal_has)": "Ga at 1.83 Å (4 O), Zn at 1.89 Å (4 O), Ga at 2.00 Å (4 O), In at 2.65 Å (6 O)", "from_the_defect_Å": 2.06, "in_the_perfect_film": "Ga at 1.82 Å (4 O), Zn at 1.93 Å (5 O), In at 2.26 Å (6 O)", "moved_from_there_Å": 1.37, "initial-state_shift_in_r²SCAN_eV": 0.47, "of_which_the_change_from_the_perfect_film_eV": 0.6, "shift_with_the_hole_eV": {"r²SCAN": 0.61, "LAK": 0.63, "HSE06": 0.61}}, {"line": "Zn 2p of atom 63", "is": "the most changed metal within 4 Å", "neighbours": "O at 1.89, 1.94, 2.11 and 2.13 Å; nearest metal Ga at 2.73 Å", "from_the_defect_Å": 3.78, "in_the_perfect_film": "O at 1.93, 1.99, 2.10, 2.16 and 2.31 Å; nearest metal Ga at 2.78 Å", "moved_from_there_Å": 0.09, "initial-state_shift_in_r²SCAN_eV": 0.74, "of_which_the_change_from_the_perfect_film_eV": 0.49, "shift_with_the_hole_eV": {"r²SCAN": 0.72, "LAK": 0.78, "HSE06": 0.72}}], "other_atoms_within_4_Å": {"columns": "the atom (and its neighbours), its distance from the defect in Å, its initial-state shift in r²SCAN, and the change in that from the perfect film, in eV", "rows": ["O 164 (GaZn2, was In2Zn2) 1.72 -0.28 -0.20", "Ga 39 (4 O) 1.85 -0.02 -0.07", "Zn 68 (4 O) 1.87 -0.18 -0.34", "O 143 (GaZn2) 1.89 -0.20 0.07", "Ga 29 (4 O) 2.00 -0.19 0.08", "O 138 (InGaZn) 2.88 -0.72 -0.11", "O 100 (InGa2) 3.15 0.09 -0.41", "Zn 65 (5 O) 3.21 -0.33 -0.09", "O 117 (GaZn3) 3.24 0.38 -0.27", "Zn 69 (4 O) 3.31 -0.11 -0.01", "O 119 (InGaZn2) 3.44 0.33 -0.31", "O 154 (In2Zn2) 3.47 0.33 0.12", "O 126 (InGaZn) 3.55 -0.47 -0.02", "O 129 (In2Ga, was In2GaZn) 3.67 -0.36 -0.22", "O 88 (In2Ga) 3.88 -0.07 0.19", "In 22 (6 O, was 5 O) 3.92 0.30 -0.24", "O 152 (In2Ga) 3.98 0.13 0.14"]}, "initial-state_shifts_in_r²SCAN_of_the_cell's_95_O": {"mean_change_from_the_perfect_film_of_the_12_within_4_Å_eV": -0.04, "greatest_eV": {"here": 0.97, "at_the_same_sites_in_the_perfect_film": 0.98}, "number_over_+0.8_eV": {"here": 5, "at_the_same_sites_in_the_perfect_film": 2}}, "rough_addition_to_the_shifts_beside_the_defect_if_it_were_alone,_with_no_background_or_free_carriers,_as_a_point_charge_in_the_film's_calculated_static_permittivity_eV": 0.4, "mean_seconds_for_one_hole_on_16_vCPUs,_with_the_last_two_starting_from_r²SCAN's_orbitals": {"the start in PBEsol": 226, "r²SCAN": 402, "LAK": 404, "HSE06": 2826}, "run_times": ["r²SCAN ground state, with core levels and field gradients, in VASP, 2 runs (167 to 168 atoms): 559 to 1,188 s each on 16 vCPUs (AMD EPYC, Intel Xeon).", "single points with a core hole in r²SCAN, then LAK, then HSE06, in VASP, 2 runs (167 atoms): 3,489 to 4,230 s each on 16 vCPUs (AMD EPYC, Intel Xeon).", "LAK ground state, with core levels and field gradients, in VASP (167 atoms): 636 s on 16 vCPUs (AMD EPYC).", "HSE06 ground state, with core levels and field gradients, in VASP (167 atoms): 3,423 s on 16 vCPUs (AMD EPYC)."]}